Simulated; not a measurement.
{"formula": "FeAl", "space_group": "R-3m", "property": "magnetic ground state among collinear orders", "method": {"name": "r²SCAN", "program": "dft", "known_error": "On metals of V to Ni other than oxides and halides in our tests, it told rightly whether a magnet has a net moment or is an antiferromagnet in 82 of 96, made strong magnets' net moments 14% too large on average, and gave moments to 13 of 22 that have no magnetic order. Its competing phases and elements may have used any of our builds. Put on one zero, their energies agreed within 0.13 meV per atom in nine of ten, but about one magnetic run in fifty ended in another state."}, "notes": ["The moments are spins alone, and a site's is that within a sphere whose radius is about 0.4 of its atom's shortest bond.", "A label such as Fe1 counts that element's sites, in the structure's order.", "Moments that are too large can reverse the polarisation's sign, as they do in iron.", "r²SCAN puts the magnetic metals Cr, Fe and Co too low in energy beside many of their compounds, so one that has been made can seem unstable, most of all where that element is among its competing phases.", "In our tests r²SCAN made most magnetic metals' net moments too large, a few by over half. A weak moment can be several times too large, and even a large one may not be real."], "caution": "Some of these results are doubtful; see the notes after them.", "structure": {"cell": {"a": 12.474, "c": 7.613}, "sites": [["Fe", "3a", 0, 0, 0], ["Fe", "18h", 0.0732, 0.9268, 0.2514], ["Fe", "18h", 0.1148, 0.8852, 0.5761], ["Al", "3b", 0, 0, 0.5], ["Al", "18f", 0.3844, 0, 0], ["Al", "18h", 0.1162, 0.8838, 0.9233]], "relaxed_in": "r²SCAN", "starting_structure": "a guess, made by putting other elements into another crystal's structure, and relaxing or resizing it with learned potentials"}, "values": {"magnetic_order": "ferromagnetic", "kind_of_order_is_decided_in_this_method": false, "net_moment_μB_per_formula_unit": 2.29, "magnetisation_T": 1.02, "site_moments_μB": {"Fe1": 2.38, "Fe2": 2.65, "Fe3": 2.36, "Al1": -0.11, "Al2": -0.09, "Al3": -0.07}, "spin_polarisation_at_fermi_level_percent": -72, "list_of_orders": [{"order": "parallel spins", "energy_meV_per_magnetic_atom": 0}, {"order": "spins opposed in none of the Fe1–Fe2 pairs at 2.48 Å, none of the Fe2–Fe3 pairs at 2.63 Å and 2/3 at 3.37 Å", "energy_meV_per_magnetic_atom": 6.0}, {"order": "spins opposed in half of the Fe1–Fe2 pairs at 2.48 Å, none of the Fe2–Fe3 pairs at 2.63 Å and all at 3.37 Å", "energy_meV_per_magnetic_atom": 36}, {"order": "spins opposed in all of the Fe1–Fe2 pairs at 2.48 Å, all of the Fe2–Fe3 pairs at 2.63 Å and all at 3.37 Å", "energy_meV_per_magnetic_atom": 213}]}, "ground_state": {"method": "r²SCAN", "program": "dft", "energy_above_hull_meV_per_atom": 11}, "notes_on_the_results": {"notes": ["By their coarse meshes of k-points, the list's energies can be several meV off.", "The polarisation is averaged over about 0.1 eV, and is negative since it favours the minority spin.", "The magnetic order is undecided, since the lowest states are too close to rank with confidence. One of them has opposed spins and no net moment, and the values are for another.", "This is the lowest state found from 21 collinear starts. The list's distances and energies, per Fe, are from rougher runs with fewer k-points, on the structure relaxed from parallel spins. With the two compared states relaxed and with the full k-points, the best other state lies 2.7 meV per Fe higher. The list leaves out further states, from +89 up."]}}